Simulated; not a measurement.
{"formula": "KHgCrF6", "space_group": "P-31c", "property": "magnetic ground state among collinear orders", "method": {"name": "r²SCAN+U (U = 1 eV on Cr)", "program": "dft", "known_error": "On oxides and halides with a U in our tests, it told rightly whether a magnet has a net moment or is an antiferromagnet in 158 of 184, missed measured ordered moments by 0.3 μB on average, and gave an order to 10 of 11 that really have none. Its competing phases and elements may have used any of our builds. Put on one zero, their energies agreed within 0.13 meV per atom in nine of ten, but about one magnetic run in fifty ended in another state."}, "notes": ["The moments are spins alone, and a site's is that within a sphere whose radius is about 0.4 of its atom's shortest bond.", "The values with spin–orbit coupling rest on a further run, with no atom moved and the spins started along c. All the others leave it out.", "In our tests on five chlorides and bromides, the gap in r²SCAN with a U was up to 1.5 eV too narrow. We have tested no fluoride, whose gap may be several eV too narrow."], "caution": "Some of these results are doubtful; see the notes after them.", "structure": {"cell": {"a": 5.745, "c": 10.56}, "sites": [["K", "2b", 0, 0, 0], ["Hg", "2c", "1/3", "2/3", 0.25], ["Cr", "2d", "2/3", "1/3", 0.25], ["F", "12i", 0.0514, 0.396, 0.6485]], "relaxed_in": "r²SCAN+U (U = 1 eV on Cr)", "starting_structure": "a calculated one from the Alexandria database"}, "values": {"magnetic_order": "antiferromagnetic", "kind_of_order_is_decided_in_this_method": true, "net_moment_μB_per_formula_unit": 0.0, "site_moments_μB": {"Cr": [2.41, -2.41]}, "with_spin_orbit": {"sizes_of_spin_moments_μB": {"Cr": 2.41}}, "without_it_on_the_same_k_points": {"sizes_of_spin_moments_μB": {"Cr": 2.41}}, "list_of_orders": [{"order": "the ground state's order (spins opposed in 2/3 of the Cr–Cr pairs at 5.74 Å and 1/3 at 6.24 Å)", "energy_meV_per_magnetic_atom": -1.4}, {"order": "spins opposed in 2/3 of the Cr–Cr pairs at 5.74 Å and half at 6.24 Å", "energy_meV_per_magnetic_atom": -1.4}, {"order": "spins opposed in 2/3 of the Cr–Cr pairs at 5.74 Å and 2/3 at 6.24 Å", "energy_meV_per_magnetic_atom": -1.4}, {"order": "parallel spins", "energy_meV_per_magnetic_atom": 0}]}, "ground_state": {"method": "r²SCAN+U", "program": "dft", "energy_above_hull_meV_per_atom": 22}, "notes_on_the_results": {"notes": ["By their coarse meshes of k-points, the list's energies can be several meV off.", "Spins are opposed in 2/3 of the Cr–Cr pairs at 5.74 Å and in 1/3 at 6.24 Å. The spins form (100) layers 1.7 to 3.3 Å apart, two up and two down.", "This is the lowest state found from seven collinear starts. The list's distances and energies, per Cr, are from rougher runs with fewer k-points, on the structure relaxed from parallel spins. With the full k-points, and relaxed only where that promised a gain, this state lies 1.4 meV per Cr below parallel spins. Relaxing this order promised next to no gain, so its structure is the one to which the parallel start relaxed. The list leaves out further states, from 0.0 up."]}}